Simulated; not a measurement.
{"formula": "SrBiCuOSe2", "space_group": "P2_1/m", "property": "electronic permittivity and Born charges", "method": {"name": "HSE06 perturbation theory, with the ions held, on the structure from r²SCAN", "program": "dft", "known_error": "In our tests of HSE06 on 19 crystals without moments, the electronic permittivity was typically 2% from the measured one, and at worst 35% too low."}, "notes": ["The indices and the reflectance, at normal incidence, hold well below the gap and above the vibrations, and the polarisability is by Clausius and Mossotti's relation. A single permittivity is a mean over directions, and the single index and the reflectance follow from the mean electronic permittivity. The principal indices are listed lowest first, and the birefringence is their spread.", "Tensors have x along a and y in the plane of a and b, and a Born tensor is that of the atom at its site's listed position, with a row for each direction of the field. An element's sites are numbered in the structure's order.", "The structure's stability wasn't tested in HSE06.", "The values leave out spin–orbit coupling.", "The remaining notes are on the crystal's structure and ground state.", "r²SCAN puts Cu's and Ag's filled d levels too high, so such a compound's gap is typically 0.6 to 1.1 eV too narrow, and can close.", "With spin–orbit coupling a gap in r²SCAN is usually too narrow, so it needn't be nearer the real one than the gap without."], "caution": "Some of these results are doubtful; see the notes after them.", "values": {"electronic_permittivity": 8.28, "refractive_index": 2.88, "principal_refractive_indices": [2.33, 3.061, 3.172], "birefringence": 0.842, "reflectance_below_the_gap": 0.235, "electronic_polarisability_Å3_per_formula_unit": 22.2, "electronic_permittivity_tensor": [[9.12, 0, -0.95], [0, 10.1, 0], [-0.95, 0, 5.67]], "born_charges_e": [{"site": "Sr", "mean": 3.06, "tensor": [[3.06, 0, -0.17], [0, 2.81, 0], [0.13, 0, 3.3]]}, {"site": "Bi", "mean": 4.45, "tensor": [[4.58, 0, -0.71], [0, 6.11, 0], [-0.44, 0, 2.65]]}, {"site": "Cu", "mean": 1.04, "tensor": [[1.17, 0, -0.08], [0, 1.21, 0], [-0.03, 0, 0.74]]}, {"site": "O", "mean": -2.69, "tensor": [[-2.31, 0, -0.11], [0, -2.25, 0], [-0.54, 0, -3.51]]}, {"site": "Se1", "mean": -2.92, "tensor": [[-3.25, 0, 0.34], [0, -3.85, 0], [0.51, 0, -1.66]]}, {"site": "Se2", "mean": -2.94, "tensor": [[-3.25, 0, 0.74], [0, -4.04, 0], [0.38, 0, -1.53]]}]}, "structure": {"cell": {"a": 7.664, "b": 4.055, "c": 9.259, "beta": 113.89}, "sites": [["Sr", "2e", 0.1496, 0.25, 0.4122], ["Bi", "2e", 0.6108, 0.25, 0.2031], ["Cu", "2e", 0.8705, 0.25, 0.9679], ["O", "2e", 0.8295, 0.25, 0.4267], ["Se", "2e", 0.131, 0.25, 0.8724], ["Se", "2e", 0.5878, 0.25, 0.71]], "relaxed_in": "r²SCAN", "starting_structure": "a calculated one from the Open Quantum Materials Database"}, "ground_state": {"method": "r²SCAN", "program": "dft", "energy_above_hull_meV_per_atom": 3, "magnetic_order": "none"}, "notes_on_the_results": {"notes": ["Those differ slightly, which adds to the error of any difference between the runs, and can by itself fail a check.", "The field's first k-mesh was too coarse, so HSE06's response is from a finer one.", "Where the gap without exact exchange is narrow or closed, as it is here, HSE06's electronic permittivity can be far off. In our test on PbS, as HSE06 relaxed it, it was 24% too low."]}, "run_times": {"this_property": ["HSE06 single point (12 atoms, 32 k-points): 26 s on 16 vCPUs (Intel Xeon).", "HSE06 DFPT permittivity and Born charges with their ground state (12 atoms, 32 k-points): 11 min on 32 vCPUs (Intel Xeon).", "r²SCAN DFPT permittivity and Born charges with their ground state (12 atoms, 32 k-points): 2.0 min on 16 vCPUs (Intel Xeon).", "r²SCAN DFPT permittivity and Born charges with their ground state (12 atoms, 96 k-points, 300-point k-mesh for the density and further k-points of its own for the field's response): 3.9 min on 16 vCPUs (AMD EPYC).", "HSE06 DFPT permittivity and Born charges with their ground state (12 atoms, 150 k-points, further k-points of its own for the field's response): 9.8 min on 32 vCPUs (Intel Xeon).", "Together these used 13 vCPU-hours."]}}